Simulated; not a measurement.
{"formula": "Li2MoO4", "space_group": "R-3", "property": "relaxed structure and ground state", "method": {"name": "BEEF-vdW", "program": "VASP 6.6.1", "in_general": "The crystal is relaxed with density functional theory in VASP, a plane-wave PAW code, using BEEF-vdW, a nonlocal van der Waals functional that was trained on molecules, solids and surfaces, with spin. DFT starts from a learned potential's guess (PET-MAD or PET-OMat) where that lies near the starting structure, and from the starting structure too where the guess goes far. A few collinear magnetic orders are tried wherever a moment survives, and the relaxation keeps the starting symmetry unless such an order lowers it. All this is at 0 K, for perfectly ordered crystals, without zero-point energy, spin–orbit coupling or a Hubbard U. VASP gives the energies, forces and stresses, and our own optimiser moves the atoms and the cell, with the stress corrected for the finite cutoff."}, "structure": {"cell": {"a": 14.559, "c": 9.721}, "sites": [["Li", "18f", 0.0171, 0.2105, 0.4148], ["Li", "18f", 0.0185, 0.2113, 0.0843], ["Mo", "18f", 0.0153, 0.2112, 0.7499], ["O", "18f", 0.0014, 0.3257, 0.7489], ["O", "18f", 0.0831, 0.2095, 0.5981], ["O", "18f", 0.0836, 0.2104, 0.9019], ["O", "18f", 0.0974, 0.2114, 0.2494]], "relaxed_in": "BEEF-vdW", "starting_structure": "a measured one from the Crystallography Open Database", "before_relaxation": {"space_group": "R-3", "cell": {"a": 14.318, "c": 9.576}, "sites": [["Li", "18f", 0.0194, 0.2117, 0.4139], ["Li", "18f", 0.0242, 0.2136, 0.0851], ["Mo", "18f", 0.0193, 0.2151, 0.7494], ["O", "18f", 0.0019, 0.3283, 0.7487], ["O", "18f", 0.0875, 0.2138, 0.5965], ["O", "18f", 0.0889, 0.2145, 0.9019], ["O", "18f", 0.0996, 0.2098, 0.2502]]}}, "values": {"volume_Å3_per_atom": 14.16, "density_g_per_cm3": 2.91, "formation_energy_eV_per_atom": -2.254, "band_gap_eV": 4.35, "least_direct_gap_eV": 4.38, "magnetic_order": "none"}, "measured": ["Measured at 150 K: a = 14.318 Å and c = 9.576 Å (Yip et al., Dalton Transactions, 2009; COD 7024042). The relaxed volume is 5.0% larger. In the measured cell, the relaxed fractional coordinates put every atom within 0.08 Å of its measured place."], "notes_on_the_results": {"notes": ["Relaxed Li₂MoO₄: space group R-3, 42 atoms in the primitive cell, 14.16 Å³ per atom, 2.91 g/cm³", "Neighbours: Li1 and Li2 have 4 O at 1.97 to 2.03 Å [LiO₄ tetrahedron, angles 104 to 116°]. Mo has 4 O at 1.78 Å [MoO₄ tetrahedron]. O1, O2, O3 and O4 have 1 Mo at 1.78 Å and 2 Li at 1.97 to 2.03 Å. The shortest Li–Li distance is 3.21 Å and Li–Mo 3.25 Å.", "Formation energy: −2.254 eV per atom, from bcc Li (space group Im-3m), bcc Mo (space group Im-3m) and O₂ molecules.", "Magnetism: no moments survive from a start with parallel spins.", "Band gap (BEEF-vdW): 4.35 eV, indirect, from Γ to the zone-boundary point k = (0.5, 0, 0.5). The least direct gap is 4.38 eV, at a point near k = (0.2, 0, 0.2). Here k is in the reciprocal axes of the conventional cell."]}, "run_times": {"this_calculation": ["The learned potential PET-MAD, first guess at the structure, which DFT may not use (42 atoms): 11 s on 4 vCPUs (AMD EPYC).", "VASP, BEEF-vdW single point, 2 runs (42 atoms): 2.5 min (2×2×2 k-mesh, spin-polarised, light settings) and 5.9 min (32 k-points) on 32 vCPUs.", "The learned potential PET-OMat, finite-difference Hessian to precondition DFT's relaxation (42 atoms): 10 s on 4 vCPUs (AMD EPYC).", "VASP, BEEF-vdW relaxation (42 atoms, 2×2×2 k-mesh, 4 steps): 9.9 min on 32 vCPUs (AMD EPYC).", "VASP, BEEF-vdW single point with band energies (42 atoms, 3×3×3 k-mesh, bands at 97 k-points): 24 min on 32 vCPUs (AMD EPYC).", "Together these used 22 vCPU-hours."]}}